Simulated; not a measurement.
{"formula": "BAs", "space_group": "F-43m", "property": "self-trapping of a carrier as a small polaron", "of": {"carrier": "hole"}, "method": {"name": "r²SCAN supercell at one k-point, searched from several distortions in PBEsol, with the carrier's self-interaction avoided by taking its energy from an orbital of the distorted, neutral cell and its forces from a run with a twentieth of it", "program": "VASP 6.6.1, with our DFT code for the permittivities", "known_error": "In 34 cases in oxides and halides, of which only three were free holes, it agreed with measurement on whether a carrier traps itself."}, "notes": ["A starting distortion around a single atom was calculated for As and B.", "The remaining notes are on the crystal's structure and ground state.", "The gap in r²SCAN is typically 20 to 30% too narrow, by our tests."], "values": {"trapping_energy_eV": 0.0}, "structure": {"cell": {"a": 4.784}, "sites": [["B", "4a", 0, 0, 0], ["As", "4c", 0.25, 0.25, 0.25]], "relaxed_in": "r²SCAN", "starting_structure": "a measured one from the Crystallography Open Database"}, "ground_state": {"method": "r²SCAN", "program": "our DFT code", "energy_above_hull_meV_per_atom": 19, "magnetic_order": "none"}, "notes_on_the_results": {"notes": ["The supercell has 54 atoms, and its images lie 10.1 Å apart. In that cell, at one mean-value k-point, away from Γ, VASP relaxed two starting distortions with PBEsol, in which none bound the hole, and then the likeliest of them with r²SCAN. In r²SCAN, at that k-point, the undistorted cell's highest filled orbital is 54% on As and 46% on B, counting only what lies within spheres about the atoms.", "No self-trapped hole was found. From the likeliest starting structure it spread too far to count as localised in both functionals, even when the forces that it exerts on the atoms were artificially increased. So the trapping energy is given as 0. A large polaron, wider than the cell, isn't ruled out."]}, "run_times": {"this_property": ["Our DFT code, r²SCAN single point (2 atoms, 7×7×7 k-mesh): 3 s on 4 vCPUs (AMD EPYC).", "Our DFT code, r²SCAN DFPT Γ-point phonons, permittivity and Born charges with their ground state (2 atoms, 7×7×7 k-mesh, 7×7×7 k-mesh for the density and further k-points of its own for the field's response): 9 s on 4 vCPUs (AMD EPYC)."]}}